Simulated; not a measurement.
{"material": "amorphous B₀.₆Si₀.₄O₁.₂₄N₀.₃₁ on 4H-SiC", "family": "amorphous insulators on GaN and silicon carbide", "design": {"channel": "4H-SiC", "host": "B", "guest": "Si", "share": 0.4, "nitrogen": 0.2}, "what": "one periodic stack of amorphous B₀.₆Si₀.₄O₁.₂₄N₀.₃₁ and 4H-SiC(0001), with two interfaces", "formula": "B29C120H24N17O68Si139", "method": "Quenched from the melt with the learned potential PET-MAD, and partly relaxed in r²SCAN with the channel's inner planes held. The barriers use this stack's line-up, HSE06 edges for the channel, and dielectric-dependent PBE0 edges for the vibrating glass. The channel is two mirrored halves, whose backs are capped with hydrogen and face each other across a gap.", "check_against_measurements": {"summary": "Barriers for holes were compared with 18 photoemission values from three groups, mostly of simple oxides on GaN. A change of insulator within one group's values was 0.63 eV off, against 1.03 eV for predicting no change, but among the metal oxides alone it was hardly better than predicting no change. Barriers for electrons failed the same check (1.6 eV off, no better than no change), and oxynitrides, the interface's own dipole and the other properties are unchecked.", "properties": {"barrier for holes": {"bar": "missed, with an error in a change of 0.63 eV, where 0.5 was allowed and predicting no change gives 1.03", "least_change_taken_as_resolved": "0.65 eV"}}, "failed": {"barrier for electrons": "an error in a change of 1.63 eV, against a bar of 0.50 and 1.60 for predicting no change"}}, "known_limit": "Against 12 measured cases on GaN and SiC, ten of this method's conduction edges were within about 0.8 eV, as often high as low. MgO's was about 3 eV too low, and that of an oxide of Al and Ti 1.5 eV too high. So a change in the barrier for electrons between insulators was no better than predicting none.", "caveats": ["By our own rule, a cell is partly crystallised if its cations' strongest Bragg peak is over half a perfect crystal's. Glassy ones have 0.15 to 0.4 of it, and some lie between.", "The hybrid's gaps of these glasses can miss those of real films by about 2 eV either way. Silica's is 9.9 eV against a measured 8.9 (Afanas'ev and Stesmans, 2000), and MgO's barriers on GaN are 2.3 eV for holes and 0.1 for electrons, against a measured 1.2 and 2.8 (Supardan and colleagues, 2019)."], "quench_ps": 13.8, "partly_crystallised": false, "strongest_bragg_peak_of_the_cations": 0.191, "barriers_ev": {"electrons": 2.97, "holes": 2.148}, "r2scan_gap_at_one_k_point_ev": 2.6, "largest_force_left_ev_angstrom": 0.086, "structure_from_learned_potential": {"lattice_angstrom": [[9.228, 5.328, 0.0], [-9.228, 5.328, 0.0], [0.0, 0.0, 46.175]], "sites_fractional": [["Si", 0.0078, 0.5031, 0.5944], ["Si", 0.1667, 0.8362, 0.593], ["Si", 0.0014, 0.0044, 0.5917], ["Si", 0.1731, 0.3378, 0.5908], ["Si", 0.3285, 0.6657, 0.5944], ["Si", 0.3352, 0.1682, 0.5927], ["Si", 0.5053, 0.5024, 0.5927], ["Si", 0.6635, 0.8284, 0.5942], ["Si", 0.4991, 0.0054, 0.5952], ["Si", 0.6696, 0.3351, 0.5935], ["Si", 0.8389, 0.6703, 0.5918], ["Si", 0.8383, 0.1678, 0.5975], ["C", 0.1675, 0.6702, 0.5795], ["C", 0.3341, 0.0018, 0.5797], ["C", 0.1692, 0.1682, 0.5784], ["C", 0.339, 0.5059, 0.5794], ["C", 0.4981, 0.835, 0.5822], ["C", 0.5021, 0.3344, 0.5798], ["C", 0.6701, 0.6677, 0.579], ["C", 0.831, 0.9982, 0.581], ["C", 0.6704, 0.1675, 0.5816], ["C", 0.8384, 0.5013, 0.5807], ["C", 0.003, 0.8385, 0.5791], ["C", 0.0025, 0.3348, 0.5805], ["Si", 0.1668, 0.6671, 0.5389], ["Si", 0.3336, 0.0002, 0.5389], ["Si", 0.1671, 0.1666, 0.5381], ["Si", 0.3344, 0.5016, 0.5387], ["Si", 0.4994, 0.8338, 0.5399], ["Si", 0.5002, 0.3333, 0.5389], ["Si", 0.6672, 0.667, 0.5386], ["Si", 0.8324, 0.9997, 0.5395], ["Si", 0.6676, 0.1665, 0.5399], ["Si", 0.8343, 0.4997, 0.5392], ["Si", 0.0006, 0.8345, 0.5385], ["Si", 0.9995, 0.3333, 0.5394], ["C", 0.1667, 0.5, 0.5254], ["C", 0.3333, 0.8333, 0.5254], ["C", 0.1667, 1.0, 0.5254], ["C", 0.3333, 0.3333, 0.5254], ["C", 0.5, 0.6667, 0.5254], ["C", 0.5, 0.1667, 0.5254], ["C", 0.6667, 0.5, 0.5254], ["C", 0.8333, 0.8333, 0.5254], ["C", 0.6667, 1.0, 0.5254], ["C", 0.8333, 0.3333, 0.5254], ["C", 0.0, 0.6667, 0.5254], ["C", 0.0, 0.1667, 0.5254], ["Si", 0.1667, 0.5, 0.4844], ["Si", 0.3333, 0.8333, 0.4844], ["Si", 0.1667, 1.0, 0.4844], ["Si", 0.3333, 0.3333, 0.4844], ["Si", 0.5, 0.6667, 0.4844], ["Si", 0.5, 0.1667, 0.4844], ["Si", 0.6667, 0.5, 0.4844], ["Si", 0.8333, 0.8333, 0.4844], ["Si", 0.6667, 1.0, 0.4844], ["Si", 0.8333, 0.3333, 0.4844], ["Si", 0.0, 0.6667, 0.4844], ["Si", 0.0, 0.1667, 0.4844], ["C", 0.1667, 0.6667, 0.4708], ["C", 0.3333, 0.0, 0.4708], ["C", 0.1667, 0.1667, 0.4708], ["C", 0.3333, 0.5, 0.4708], ["C", 0.5, 0.8333, 0.4708], ["C", 0.5, 0.3333, 0.4708], ["C", 0.6667, 0.6667, 0.4708], ["C", 0.8333, 0.0, 0.4708], ["C", 0.6667, 0.1667, 0.4708], ["C", 0.8333, 0.5, 0.4708], ["C", 0.0, 0.8333, 0.4708], ["C", 0.0, 0.3333, 0.4708], ["Si", 0.1667, 0.6667, 0.4299], ["Si", 0.3333, 0.0, 0.4299], ["Si", 0.1667, 0.1667, 0.4299], ["Si", 0.3333, 0.5, 0.4299], ["Si", 0.5, 0.8333, 0.4299], ["Si", 0.5, 0.3333, 0.4299], ["Si", 0.6667, 0.6667, 0.4299], ["Si", 0.8333, 0.0, 0.4299], ["Si", 0.6667, 0.1667, 0.4299], ["Si", 0.8333, 0.5, 0.4299], ["Si", 0.0, 0.8333, 0.4299], ["Si", 0.0, 0.3333, 0.4299], ["C", 1.0, 0.5, 0.4164], ["C", 0.1667, 0.8333, 0.4164], ["C", 0.0, 0.0, 0.4164], ["C", 0.1667, 0.3333, 0.4164], ["C", 0.3333, 0.6667, 0.4164], ["C", 0.3333, 0.1667, 0.4164], ["C", 0.5, 0.5, 0.4164], ["C", 0.6667, 0.8333, 0.4164], ["C", 0.5, 1.0, 0.4164], ["C", 0.6667, 0.3333, 0.4164], ["C", 0.8333, 0.6667, 0.4164], ["C", 0.8333, 0.1667, 0.4164], ["Si", 1.0, 0.5, 0.3754], ["Si", 0.1667, 0.8333, 0.3754], ["Si", 0.0, 0.0, 0.3754], ["Si", 0.1667, 0.3333, 0.3754], ["Si", 0.3333, 0.6667, 0.3754], ["Si", 0.3333, 0.1667, 0.3754], ["Si", 0.5, 0.5, 0.3754], ["Si", 0.6667, 0.8333, 0.3754], ["Si", 0.5, 1.0, 0.3754], ["Si", 0.6667, 0.3333, 0.3754], ["Si", 0.8333, 0.6667, 0.3754], ["Si", 0.8333, 0.1667, 0.3754], ["C", 0.1667, 0.6667, 0.3617], ["C", 0.3333, 0.0, 0.3617], ["C", 0.1667, 0.1667, 0.3617], ["C", 0.3333, 0.5, 0.3617], ["C", 0.5, 0.8333, 0.3617], ["C", 0.5, 0.3333, 0.3617], ["C", 0.6667, 0.6667, 0.3617], ["C", 0.8333, 0.0, 0.3617], ["C", 0.6667, 0.1667, 0.3617], ["C", 0.8333, 0.5, 0.3617], ["C", 0.0, 0.8333, 0.3617], ["C", 0.0, 0.3333, 0.3617], ["H", 0.1667, 0.6667, 0.3385], ["H", 0.3333, 0.0, 0.3385], ["H", 0.1667, 0.1667, 0.3385], ["H", 0.3333, 0.5, 0.3385], ["H", 0.5, 0.8333, 0.3385], ["H", 0.5, 0.3333, 0.3385], ["H", 0.6667, 0.6667, 0.3385], ["H", 0.8333, 0.0, 0.3385], ["H", 0.6667, 0.1667, 0.3385], ["H", 0.8333, 0.5, 0.3385], ["H", 0.0, 0.8333, 0.3385], ["H", 0.0, 0.3333, 0.3385], ["Si", 0.9966, 0.5187, 0.9983], ["Si", 0.1741, 0.8426, 0.0022], ["Si", 0.0074, 0.0072, 0.0006], ["Si", 0.1629, 0.3431, 0.9992], ["Si", 0.3334, 0.6605, 0.9994], ["Si", 0.3292, 0.1711, 0.0019], ["Si", 0.503, 0.5028, 0.0003], ["Si", 0.6667, 0.8355, 0.0016], ["Si", 0.491, 0.9946, 0.9985], ["Si", 0.6613, 0.3393, 0.9995], ["Si", 0.8317, 0.6722, 0.0024], ["Si", 0.8396, 0.1756, 0.999], ["C", 0.1702, 0.6711, 0.0128], ["C", 0.3365, 0.0078, 0.015], ["C", 0.1648, 0.1757, 0.0143], ["C", 0.3337, 0.4985, 0.0139], ["C", 0.4971, 0.8329, 0.0133], ["C", 0.4974, 0.3355, 0.0141], ["C", 0.6662, 0.6699, 0.0151], ["C", 0.8363, 0.0049, 0.0124], ["C", 0.6642, 0.1674, 0.0098], ["C", 0.8289, 0.503, 0.0141], ["C", 0.0034, 0.8382, 0.014], ["C", 0.9985, 0.3461, 0.0127], ["Si", 0.1674, 0.6666, 0.0543], ["Si", 0.3344, 0.0013, 0.0552], ["Si", 0.1663, 0.1689, 0.0549], ["Si", 0.3333, 0.4992, 0.0546], ["Si", 0.4988, 0.8329, 0.0544], ["Si", 0.4995, 0.334, 0.0549], ["Si", 0.6662, 0.6668, 0.0553], ["Si", 0.8342, 0.0011, 0.0542], ["Si", 0.666, 0.1665, 0.0534], ["Si", 0.8327, 0.4998, 0.0548], ["Si", 0.0008, 0.8345, 0.055], ["Si", 0.9999, 0.3363, 0.054], ["C", 0.1667, 0.5, 0.068], ["C", 0.3333, 0.8333, 0.068], ["C", 0.1667, 1.0, 0.068], ["C", 0.3333, 0.3333, 0.068], ["C", 0.5, 0.6667, 0.068], ["C", 0.5, 0.1667, 0.068], ["C", 0.6667, 0.5, 0.068], ["C", 0.8333, 0.8333, 0.068], ["C", 0.6667, 1.0, 0.068], ["C", 0.8333, 0.3333, 0.068], ["C", 0.0, 0.6667, 0.068], ["C", 0.0, 0.1667, 0.068], ["Si", 0.1667, 0.5, 0.1091], ["Si", 0.3333, 0.8333, 0.1091], ["Si", 0.1667, 1.0, 0.1091], ["Si", 0.3333, 0.3333, 0.1091], ["Si", 0.5, 0.6667, 0.1091], ["Si", 0.5, 0.1667, 0.1091], ["Si", 0.6667, 0.5, 0.1091], ["Si", 0.8333, 0.8333, 0.1091], ["Si", 0.6667, 1.0, 0.1091], ["Si", 0.8333, 0.3333, 0.1091], ["Si", 0.0, 0.6667, 0.1091], ["Si", 0.0, 0.1667, 0.1091], ["C", 0.1667, 0.6667, 0.1227], ["C", 0.3333, 0.0, 0.1227], ["C", 0.1667, 0.1667, 0.1227], ["C", 0.3333, 0.5, 0.1227], ["C", 0.5, 0.8333, 0.1227], ["C", 0.5, 0.3333, 0.1227], ["C", 0.6667, 0.6667, 0.1227], ["C", 0.8333, 0.0, 0.1227], ["C", 0.6667, 0.1667, 0.1227], ["C", 0.8333, 0.5, 0.1227], ["C", 0.0, 0.8333, 0.1227], ["C", 0.0, 0.3333, 0.1227], ["Si", 0.1667, 0.6667, 0.1636], ["Si", 0.3333, 0.0, 0.1636], ["Si", 0.1667, 0.1667, 0.1636], ["Si", 0.3333, 0.5, 0.1636], ["Si", 0.5, 0.8333, 0.1636], ["Si", 0.5, 0.3333, 0.1636], ["Si", 0.6667, 0.6667, 0.1636], ["Si", 0.8333, 0.0, 0.1636], ["Si", 0.6667, 0.1667, 0.1636], ["Si", 0.8333, 0.5, 0.1636], ["Si", 0.0, 0.8333, 0.1636], ["Si", 0.0, 0.3333, 0.1636], ["C", 1.0, 0.5, 0.1771], ["C", 0.1667, 0.8333, 0.1771], ["C", 0.0, 0.0, 0.1771], ["C", 0.1667, 0.3333, 0.1771], ["C", 0.3333, 0.6667, 0.1771], ["C", 0.3333, 0.1667, 0.1771], ["C", 0.5, 0.5, 0.1771], ["C", 0.6667, 0.8333, 0.1771], ["C", 0.5, 1.0, 0.1771], ["C", 0.6667, 0.3333, 0.1771], ["C", 0.8333, 0.6667, 0.1771], ["C", 0.8333, 0.1667, 0.1771], ["Si", 1.0, 0.5, 0.2181], ["Si", 0.1667, 0.8333, 0.2181], ["Si", 0.0, 0.0, 0.2181], ["Si", 0.1667, 0.3333, 0.2181], ["Si", 0.3333, 0.6667, 0.2181], ["Si", 0.3333, 0.1667, 0.2181], ["Si", 0.5, 0.5, 0.2181], ["Si", 0.6667, 0.8333, 0.2181], ["Si", 0.5, 1.0, 0.2181], ["Si", 0.6667, 0.3333, 0.2181], ["Si", 0.8333, 0.6667, 0.2181], ["Si", 0.8333, 0.1667, 0.2181], ["C", 0.1667, 0.6667, 0.2318], ["C", 0.3333, 0.0, 0.2318], ["C", 0.1667, 0.1667, 0.2318], ["C", 0.3333, 0.5, 0.2318], ["C", 0.5, 0.8333, 0.2318], ["C", 0.5, 0.3333, 0.2318], ["C", 0.6667, 0.6667, 0.2318], ["C", 0.8333, 0.0, 0.2318], ["C", 0.6667, 0.1667, 0.2318], ["C", 0.8333, 0.5, 0.2318], ["C", 0.0, 0.8333, 0.2318], ["C", 0.0, 0.3333, 0.2318], ["H", 0.1667, 0.6667, 0.2549], ["H", 0.3333, 0.0, 0.2549], ["H", 0.1667, 0.1667, 0.2549], ["H", 0.3333, 0.5, 0.2549], ["H", 0.5, 0.8333, 0.2549], ["H", 0.5, 0.3333, 0.2549], ["H", 0.6667, 0.6667, 0.2549], ["H", 0.8333, 0.0, 0.2549], ["H", 0.6667, 0.1667, 0.2549], ["H", 0.8333, 0.5, 0.2549], ["H", 0.0, 0.8333, 0.2549], ["H", 0.0, 0.3333, 0.2549], ["O", 0.645, 0.9113, 0.7968], ["N", 0.1425, 0.3557, 0.9609], ["O", 0.9823, 0.856, 0.8391], ["O", 0.1859, 0.1097, 0.9227], ["N", 0.5394, 0.2241, 0.6735], ["O", 0.7225, 0.3719, 0.7185], ["O", 0.3792, 0.7442, 0.8747], ["B", 0.3566, 0.0476, 0.7444], ["B", 0.9414, 0.4829, 0.9051], ["N", 0.4553, 0.1935, 0.7351], ["B", 0.1803, 0.0978, 0.952], ["O", 0.8916, 0.6093, 0.8586], ["B", 0.9464, 0.6705, 0.9526], ["O", 0.2224, 0.0096, 0.7556], ["O", 0.3735, 0.7363, 0.7755], ["N", 0.8525, 0.1639, 0.6334], ["B", 0.9175, 0.4488, 0.8031], ["O", 0.5756, 0.659, 0.7727], ["O", 0.1083, 0.8367, 0.8854], ["Si", 0.4491, 0.3402, 0.75], ["Si", 0.6535, 0.3332, 0.9011], ["B", 0.7282, 0.9388, 0.697], ["B", 0.1678, 0.5722, 0.6448], ["B", 0.8672, 0.7114, 0.655], ["O", 0.644, 0.7957, 0.6293], ["O", 0.8732, 0.1881, 0.9641], ["O", 0.5767, 0.4986, 0.7374], ["Si", 0.2902, 0.7674, 0.7494], ["O", 0.1368, 0.7565, 0.759], ["O", 0.0364, 0.1248, 0.7339], ["O", 0.5231, 0.5123, 0.6281], ["O", 0.2695, 0.9629, 0.671], ["O", 0.739, 0.6835, 0.6679], ["O", 0.1584, 0.8356, 0.6282], ["B", 0.5381, 0.4344, 0.8053], ["Si", 0.7426, 0.4861, 0.8432], ["B", 0.2431, 0.4897, 0.9452], ["Si", 0.046, 0.7581, 0.8528], ["B", 0.9992, 0.2443, 0.9484], ["O", 0.7014, 0.749, 0.8615], ["O", 0.6476, 0.369, 0.8673], ["O", 0.0756, 0.28, 0.7699], ["Si", 0.1441, 0.303, 0.7363], ["N", 0.4596, 0.3411, 0.7862], ["N", 0.1835, 0.7249, 0.8445], ["B", 0.0039, 0.132, 0.7627], ["B", 0.7993, 0.4808, 0.6999], ["N", 0.2759, 0.7974, 0.9236], ["B", 0.3223, 0.8177, 0.8597], ["N", 0.0052, 0.7559, 0.9267], ["N", 0.954, 0.9472, 0.8915], ["O", 0.1977, 0.3332, 0.6256], ["O", 0.5948, 0.8432, 0.6863], ["B", 0.4616, 0.0642, 0.8815], ["Si", 0.1852, 0.1909, 0.6409], ["B", 0.9825, 0.7487, 0.7021], ["O", 0.8235, 0.1878, 0.8041], ["O", 0.9935, 0.5761, 0.9639], ["N", 0.3438, 0.6243, 0.9626], ["O", 0.2532, 0.6643, 0.7211], ["Si", 0.0705, 0.1287, 0.9023], ["N", 0.5281, 0.518, 0.9621], ["O", 0.0454, 0.026, 0.9654], ["O", 0.6607, 0.3345, 0.6283], ["Si", 0.8665, 0.8881, 0.8575], ["O", 0.1662, 0.5671, 0.6744], ["B", 0.5873, 0.4336, 0.9489], ["O", 0.4777, 0.0201, 0.6303], ["O", 0.9857, 0.1908, 0.9212], ["O", 0.7529, 0.1619, 0.7551], ["Si", 0.2531, 0.4393, 0.8795], ["O", 0.3102, 0.3478, 0.7374], ["B", 0.1439, 0.8596, 0.657], ["O", 0.6324, 0.0997, 0.71], ["Si", 0.5503, 0.6198, 0.8467], ["Si", 0.5932, 0.6515, 0.6497], ["B", 0.1814, 0.546, 0.7031], ["O", 0.0491, 0.8551, 0.7223], ["O", 0.7951, 0.4266, 0.817], ["O", 0.1702, 0.4848, 0.8553], ["O", 0.4501, 0.9531, 0.9633], ["O", 0.0233, 0.0364, 0.6284], ["O", 0.4226, 0.5094, 0.8687], ["B", 0.007, 0.8513, 0.9041], ["Si", 0.5817, 0.2196, 0.7095], ["O", 0.1691, 0.2609, 0.8799], ["Si", 0.5199, 0.6727, 0.9508], ["O", 0.5317, 0.1574, 0.9019], ["O", 0.8408, 0.6818, 0.967], ["O", 0.919, 0.0234, 0.7813], ["O", 0.7781, 0.4546, 0.6706], ["B", 0.826, 0.2492, 0.7774], ["O", 0.7476, 0.9782, 0.7257], ["N", 0.3225, 0.1637, 0.631], ["O", 0.5232, 0.7383, 0.9189], ["O", 0.0671, 0.595, 0.9005], ["O", 0.8597, 0.6832, 0.6263], ["O", 0.6433, 0.3613, 0.9648], ["O", 0.3906, 0.9387, 0.7403], ["O", 0.8433, 0.9883, 0.6792], ["O", 0.1217, 0.4081, 0.7143], ["B", 0.6614, 0.338, 0.6575], ["O", 0.2989, 0.6434, 0.6298], ["O", 0.5184, 0.6829, 0.7255], ["O", 0.895, 0.3954, 0.7755], ["N", 0.0033, 0.78, 0.6711], ["O", 0.1976, 0.862, 0.9671], ["O", 0.8508, 0.0063, 0.8383], ["O", 0.472, 0.6007, 0.6756], ["B", 0.71, 0.0802, 0.731], ["O", 0.8952, 0.6112, 0.7116], ["Si", 0.3615, 0.7064, 0.909], ["B", 0.5591, 0.6127, 0.7445], ["B", 0.1366, 0.5705, 0.8389], ["Si", 0.8097, 0.0298, 0.8053], ["O", 0.3102, 0.1625, 0.9664], ["N", 0.2601, 0.5148, 0.9138], ["B", 0.5225, 0.7049, 0.6966], ["Si", 0.9305, 0.1003, 0.6541], ["O", 0.0499, 0.5125, 0.8154], ["O", 0.4752, 0.675, 0.8231], ["Si", 0.5159, 0.7482, 0.791], ["O", 0.5897, 0.4203, 0.9196], ["O", 0.6515, 0.8139, 0.9666], ["N", 0.3892, 0.9692, 0.8621], ["O", 0.0976, 0.183, 0.67], ["B", 0.3128, 0.8736, 0.951], ["B", 0.124, 0.7392, 0.9122], ["N", 0.8186, 0.3707, 0.9107], ["B", 0.1256, 0.8689, 0.7467], ["O", 0.0383, 0.5146, 0.6298], ["N", 0.6183, 0.5257, 0.8278], ["Si", 0.4066, 0.0896, 0.652]]}, "structure_after_r2scan": {"lattice_angstrom": [[9.228, 5.328, 0.0], [-9.228, 5.328, 0.0], [0.0, 0.0, 46.175]], "sites_fractional": [["Si", 0.0069, 0.5007, 0.5942], ["Si", 0.1659, 0.8336, 0.5929], ["Si", 0.0001, 0.0018, 0.5914], ["Si", 0.1725, 0.3355, 0.5908], ["Si", 0.3279, 0.6632, 0.5943], ["Si", 0.3347, 0.1661, 0.5928], ["Si", 0.5051, 0.5006, 0.5923], ["Si", 0.6624, 0.8255, 0.5943], ["Si", 0.4983, 0.0029, 0.5948], ["Si", 0.6683, 0.3326, 0.5933], ["Si", 0.8379, 0.6679, 0.5917], ["Si", 0.8373, 0.1653, 0.5973], ["C", 0.1671, 0.6683, 0.5795], ["C", 0.3332, 0.9998, 0.5796], ["C", 0.1685, 0.1661, 0.5785], ["C", 0.3383, 0.5036, 0.5794], ["C", 0.4977, 0.8331, 0.5823], ["C", 0.5012, 0.3324, 0.5797], ["C", 0.6698, 0.6661, 0.5788], ["C", 0.8299, 0.9958, 0.581], ["C", 0.6695, 0.1657, 0.5814], ["C", 0.8372, 0.4989, 0.5806], ["C", 0.0023, 0.8364, 0.5791], ["C", 0.0021, 0.3327, 0.5804], ["Si", 0.1668, 0.6669, 0.539], ["Si", 0.3334, 0.0, 0.5389], ["Si", 0.1671, 0.1663, 0.5382], ["Si", 0.3344, 0.5013, 0.5387], ["Si", 0.4993, 0.8334, 0.5399], ["Si", 0.4999, 0.3329, 0.5389], ["Si", 0.6673, 0.6669, 0.5386], ["Si", 0.832, 0.999, 0.5396], ["Si", 0.6675, 0.1662, 0.5399], ["Si", 0.8343, 0.4993, 0.5393], ["Si", 0.0005, 0.8342, 0.5385], ["Si", 0.9995, 0.333, 0.5394], ["C", 0.1667, 0.5, 0.5254], ["C", 0.3333, 0.8333, 0.5254], ["C", 0.1667, 1.0, 0.5254], ["C", 0.3333, 0.3333, 0.5254], ["C", 0.5, 0.6667, 0.5254], ["C", 0.5, 0.1667, 0.5254], ["C", 0.6667, 0.5, 0.5254], ["C", 0.8333, 0.8333, 0.5254], ["C", 0.6667, 1.0, 0.5254], ["C", 0.8333, 0.3333, 0.5254], ["C", 0.0, 0.6667, 0.5254], ["C", 0.0, 0.1667, 0.5254], ["Si", 0.1667, 0.5, 0.4844], ["Si", 0.3333, 0.8333, 0.4844], ["Si", 0.1667, 1.0, 0.4844], ["Si", 0.3333, 0.3333, 0.4844], ["Si", 0.5, 0.6667, 0.4844], ["Si", 0.5, 0.1667, 0.4844], ["Si", 0.6667, 0.5, 0.4844], ["Si", 0.8333, 0.8333, 0.4844], ["Si", 0.6667, 1.0, 0.4844], ["Si", 0.8333, 0.3333, 0.4844], ["Si", 0.0, 0.6667, 0.4844], ["Si", 0.0, 0.1667, 0.4844], ["C", 0.1667, 0.6667, 0.4708], ["C", 0.3333, 0.0, 0.4708], ["C", 0.1667, 0.1667, 0.4708], ["C", 0.3333, 0.5, 0.4708], ["C", 0.5, 0.8333, 0.4708], ["C", 0.5, 0.3333, 0.4708], ["C", 0.6667, 0.6667, 0.4708], ["C", 0.8333, 0.0, 0.4708], ["C", 0.6667, 0.1667, 0.4708], ["C", 0.8333, 0.5, 0.4708], ["C", 0.0, 0.8333, 0.4708], ["C", 0.0, 0.3333, 0.4708], ["Si", 0.1667, 0.6667, 0.4299], ["Si", 0.3333, 0.0, 0.4299], ["Si", 0.1667, 0.1667, 0.4299], ["Si", 0.3333, 0.5, 0.4299], ["Si", 0.5, 0.8333, 0.4299], ["Si", 0.5, 0.3333, 0.4299], ["Si", 0.6667, 0.6667, 0.4299], ["Si", 0.8333, 0.0, 0.4299], ["Si", 0.6667, 0.1667, 0.4299], ["Si", 0.8333, 0.5, 0.4299], ["Si", 0.0, 0.8333, 0.4299], ["Si", 0.0, 0.3333, 0.4299], ["C", 1.0, 0.5, 0.4164], ["C", 0.1667, 0.8333, 0.4164], ["C", 0.0, 0.0, 0.4164], ["C", 0.1667, 0.3333, 0.4164], ["C", 0.3333, 0.6667, 0.4164], ["C", 0.3333, 0.1667, 0.4164], ["C", 0.5, 0.5, 0.4164], ["C", 0.6667, 0.8333, 0.4164], ["C", 0.5, 1.0, 0.4164], ["C", 0.6667, 0.3333, 0.4164], ["C", 0.8333, 0.6667, 0.4164], ["C", 0.8333, 0.1667, 0.4164], ["Si", 1.0, 0.5, 0.3754], ["Si", 0.1667, 0.8333, 0.3754], ["Si", 0.0, 0.0, 0.3754], ["Si", 0.1667, 0.3333, 0.3754], ["Si", 0.3333, 0.6667, 0.3754], ["Si", 0.3333, 0.1667, 0.3754], ["Si", 0.5, 0.5, 0.3754], ["Si", 0.6667, 0.8333, 0.3754], ["Si", 0.5, 1.0, 0.3754], ["Si", 0.6667, 0.3333, 0.3754], ["Si", 0.8333, 0.6667, 0.3754], ["Si", 0.8333, 0.1667, 0.3754], ["C", 0.1667, 0.6667, 0.3617], ["C", 0.3333, 0.0, 0.3617], ["C", 0.1667, 0.1667, 0.3617], ["C", 0.3333, 0.5, 0.3617], ["C", 0.5, 0.8333, 0.3617], ["C", 0.5, 0.3333, 0.3617], ["C", 0.6667, 0.6667, 0.3617], ["C", 0.8333, 0.0, 0.3617], ["C", 0.6667, 0.1667, 0.3617], ["C", 0.8333, 0.5, 0.3617], ["C", 0.0, 0.8333, 0.3617], ["C", 0.0, 0.3333, 0.3617], ["H", 0.1667, 0.6667, 0.3385], ["H", 0.3333, 0.0, 0.3385], ["H", 0.1667, 0.1667, 0.3385], ["H", 0.3333, 0.5, 0.3385], ["H", 0.5, 0.8333, 0.3385], ["H", 0.5, 0.3333, 0.3385], ["H", 0.6667, 0.6667, 0.3385], ["H", 0.8333, 0.0, 0.3385], ["H", 0.6667, 0.1667, 0.3385], ["H", 0.8333, 0.5, 0.3385], ["H", 0.0, 0.8333, 0.3385], ["H", 0.0, 0.3333, 0.3385], ["Si", 0.9942, 0.5128, 0.9986], ["Si", 0.1714, 0.8378, 0.0017], ["Si", 0.0051, 0.0025, 0.0007], ["Si", 0.1607, 0.3375, 0.9991], ["Si", 0.3315, 0.6561, 0.999], ["Si", 0.3276, 0.1666, 0.0018], ["Si", 0.5017, 0.4986, 0.0], ["Si", 0.6644, 0.8311, 0.0012], ["Si", 0.4885, 0.9895, 0.998], ["Si", 0.6599, 0.3351, 0.9996], ["Si", 0.8298, 0.6681, 0.0024], ["Si", 0.8373, 0.1707, 0.9988], ["C", 0.1683, 0.6672, 0.0128], ["C", 0.3344, 0.0034, 0.0148], ["C", 0.1635, 0.1715, 0.0144], ["C", 0.3322, 0.4948, 0.0138], ["C", 0.4959, 0.8295, 0.0132], ["C", 0.4956, 0.3314, 0.0142], ["C", 0.6647, 0.6665, 0.015], ["C", 0.834, 0.0006, 0.0123], ["C", 0.6624, 0.1635, 0.0095], ["C", 0.827, 0.499, 0.0143], ["C", 0.0014, 0.8342, 0.0141], ["C", 0.9965, 0.3414, 0.0128], ["Si", 0.1673, 0.6661, 0.0542], ["Si", 0.3341, 0.0007, 0.055], ["Si", 0.1662, 0.1683, 0.0548], ["Si", 0.333, 0.4984, 0.0545], ["Si", 0.4985, 0.8323, 0.0542], ["Si", 0.499, 0.3333, 0.0548], ["Si", 0.666, 0.6662, 0.0551], ["Si", 0.8338, 0.0001, 0.0541], ["Si", 0.6656, 0.1657, 0.0532], ["Si", 0.8322, 0.4991, 0.0547], ["Si", 0.0006, 0.8338, 0.0549], ["Si", 0.9995, 0.3356, 0.054], ["C", 0.1667, 0.5, 0.068], ["C", 0.3333, 0.8333, 0.068], ["C", 0.1667, 1.0, 0.068], ["C", 0.3333, 0.3333, 0.068], ["C", 0.5, 0.6667, 0.068], ["C", 0.5, 0.1667, 0.068], ["C", 0.6667, 0.5, 0.068], ["C", 0.8333, 0.8333, 0.068], ["C", 0.6667, 1.0, 0.068], ["C", 0.8333, 0.3333, 0.068], ["C", 0.0, 0.6667, 0.068], ["C", 0.0, 0.1667, 0.068], ["Si", 0.1667, 0.5, 0.1091], ["Si", 0.3333, 0.8333, 0.1091], ["Si", 0.1667, 1.0, 0.1091], ["Si", 0.3333, 0.3333, 0.1091], ["Si", 0.5, 0.6667, 0.1091], ["Si", 0.5, 0.1667, 0.1091], ["Si", 0.6667, 0.5, 0.1091], ["Si", 0.8333, 0.8333, 0.1091], ["Si", 0.6667, 1.0, 0.1091], ["Si", 0.8333, 0.3333, 0.1091], ["Si", 0.0, 0.6667, 0.1091], ["Si", 0.0, 0.1667, 0.1091], ["C", 0.1667, 0.6667, 0.1227], ["C", 0.3333, 0.0, 0.1227], ["C", 0.1667, 0.1667, 0.1227], ["C", 0.3333, 0.5, 0.1227], ["C", 0.5, 0.8333, 0.1227], ["C", 0.5, 0.3333, 0.1227], ["C", 0.6667, 0.6667, 0.1227], ["C", 0.8333, 0.0, 0.1227], ["C", 0.6667, 0.1667, 0.1227], ["C", 0.8333, 0.5, 0.1227], ["C", 0.0, 0.8333, 0.1227], ["C", 0.0, 0.3333, 0.1227], ["Si", 0.1667, 0.6667, 0.1636], ["Si", 0.3333, 0.0, 0.1636], ["Si", 0.1667, 0.1667, 0.1636], ["Si", 0.3333, 0.5, 0.1636], ["Si", 0.5, 0.8333, 0.1636], ["Si", 0.5, 0.3333, 0.1636], ["Si", 0.6667, 0.6667, 0.1636], ["Si", 0.8333, 0.0, 0.1636], ["Si", 0.6667, 0.1667, 0.1636], ["Si", 0.8333, 0.5, 0.1636], ["Si", 0.0, 0.8333, 0.1636], ["Si", 0.0, 0.3333, 0.1636], ["C", 1.0, 0.5, 0.1771], ["C", 0.1667, 0.8333, 0.1771], ["C", 0.0, 0.0, 0.1771], ["C", 0.1667, 0.3333, 0.1771], ["C", 0.3333, 0.6667, 0.1771], ["C", 0.3333, 0.1667, 0.1771], ["C", 0.5, 0.5, 0.1771], ["C", 0.6667, 0.8333, 0.1771], ["C", 0.5, 1.0, 0.1771], ["C", 0.6667, 0.3333, 0.1771], ["C", 0.8333, 0.6667, 0.1771], ["C", 0.8333, 0.1667, 0.1771], ["Si", 1.0, 0.5, 0.2181], ["Si", 0.1667, 0.8333, 0.2181], ["Si", 0.0, 0.0, 0.2181], ["Si", 0.1667, 0.3333, 0.2181], ["Si", 0.3333, 0.6667, 0.2181], ["Si", 0.3333, 0.1667, 0.2181], ["Si", 0.5, 0.5, 0.2181], ["Si", 0.6667, 0.8333, 0.2181], ["Si", 0.5, 1.0, 0.2181], ["Si", 0.6667, 0.3333, 0.2181], ["Si", 0.8333, 0.6667, 0.2181], ["Si", 0.8333, 0.1667, 0.2181], ["C", 0.1667, 0.6667, 0.2318], ["C", 0.3333, 0.0, 0.2318], ["C", 0.1667, 0.1667, 0.2318], ["C", 0.3333, 0.5, 0.2318], ["C", 0.5, 0.8333, 0.2318], ["C", 0.5, 0.3333, 0.2318], ["C", 0.6667, 0.6667, 0.2318], ["C", 0.8333, 0.0, 0.2318], ["C", 0.6667, 0.1667, 0.2318], ["C", 0.8333, 0.5, 0.2318], ["C", 0.0, 0.8333, 0.2318], ["C", 0.0, 0.3333, 0.2318], ["H", 0.1667, 0.6667, 0.2549], ["H", 0.3333, 0.0, 0.2549], ["H", 0.1667, 0.1667, 0.2549], ["H", 0.3333, 0.5, 0.2549], ["H", 0.5, 0.8333, 0.2549], ["H", 0.5, 0.3333, 0.2549], ["H", 0.6667, 0.6667, 0.2549], ["H", 0.8333, 0.0, 0.2549], ["H", 0.6667, 0.1667, 0.2549], ["H", 0.8333, 0.5, 0.2549], ["H", 0.0, 0.8333, 0.2549], ["H", 0.0, 0.3333, 0.2549], ["O", 0.6472, 0.8846, 0.7954], ["N", 0.1397, 0.3461, 0.9608], ["O", 0.9714, 0.8293, 0.8386], ["O", 0.1807, 0.0918, 0.9227], ["N", 0.5424, 0.2137, 0.6734], ["O", 0.737, 0.3541, 0.717], ["O", 0.3703, 0.7268, 0.8745], ["B", 0.371, 0.0274, 0.7441], ["B", 0.929, 0.4611, 0.9068], ["N", 0.4697, 0.1737, 0.7353], ["B", 0.1774, 0.0875, 0.9521], ["O", 0.8826, 0.5814, 0.8581], ["B", 0.9414, 0.6601, 0.9529], ["O", 0.2361, 0.9902, 0.7548], ["O", 0.3765, 0.7084, 0.7741], ["N", 0.8502, 0.1596, 0.6332], ["B", 0.9076, 0.4197, 0.8038], ["O", 0.5782, 0.631, 0.7731], ["O", 0.097, 0.8115, 0.8847], ["Si", 0.4523, 0.3141, 0.7499], ["Si", 0.6406, 0.3092, 0.9018], ["B", 0.7258, 0.9179, 0.6964], ["B", 0.1667, 0.5617, 0.6445], ["B", 0.8664, 0.7033, 0.6549], ["O", 0.6406, 0.7891, 0.6293], ["O", 0.8711, 0.18, 0.964], ["O", 0.5819, 0.4722, 0.7376], ["Si", 0.3001, 0.7467, 0.748], ["O", 0.1465, 0.7359, 0.7567], ["O", 0.0346, 0.1069, 0.7339], ["O", 0.5247, 0.5088, 0.6275], ["O", 0.2691, 0.9548, 0.6709], ["O", 0.7389, 0.6772, 0.6677], ["O", 0.1577, 0.831, 0.628], ["B", 0.5283, 0.404, 0.8055], ["Si", 0.7329, 0.4566, 0.8433], ["B", 0.2405, 0.4784, 0.9451], ["Si", 0.0356, 0.7323, 0.8524], ["B", 0.9974, 0.2333, 0.9484], ["O", 0.6963, 0.7251, 0.8613], ["O", 0.6379, 0.3423, 0.8678], ["O", 0.0894, 0.2654, 0.77], ["Si", 0.1511, 0.2835, 0.736], ["N", 0.451, 0.3122, 0.786], ["N", 0.1747, 0.7028, 0.844], ["B", 0.0098, 0.117, 0.7632], ["B", 0.8047, 0.4689, 0.6992], ["N", 0.2689, 0.7819, 0.9236], ["B", 0.3129, 0.7991, 0.8592], ["N", 0.9997, 0.7409, 0.9267], ["N", 0.9503, 0.9299, 0.8911], ["O", 0.1979, 0.3293, 0.6256], ["O", 0.5942, 0.8165, 0.686], ["B", 0.4501, 0.0419, 0.8815], ["Si", 0.1835, 0.1868, 0.6411], ["B", 0.9856, 0.7369, 0.7018], ["O", 0.8148, 0.1611, 0.8036], ["O", 0.9881, 0.5656, 0.9642], ["N", 0.3411, 0.6162, 0.9622], ["O", 0.2685, 0.6503, 0.7187], ["Si", 0.0654, 0.111, 0.9022], ["N", 0.526, 0.5107, 0.9617], ["O", 0.0428, 0.0194, 0.9656], ["O", 0.6562, 0.3279, 0.628], ["Si", 0.8608, 0.8661, 0.8574], ["O", 0.1624, 0.5419, 0.6738], ["B", 0.5804, 0.4216, 0.9487], ["O", 0.4756, 0.0146, 0.6299], ["O", 0.9843, 0.1769, 0.9214], ["O", 0.752, 0.1383, 0.7542], ["Si", 0.2485, 0.4216, 0.8797], ["O", 0.3141, 0.3168, 0.7353], ["B", 0.1432, 0.8521, 0.6568], ["O", 0.6409, 0.0819, 0.7081], ["Si", 0.5455, 0.5954, 0.8466], ["Si", 0.5918, 0.6453, 0.6497], ["B", 0.1883, 0.5277, 0.7022], ["O", 0.0573, 0.842, 0.722], ["O", 0.7827, 0.392, 0.8176], ["O", 0.1644, 0.465, 0.8556], ["O", 0.4445, 0.9435, 0.963], ["O", 0.0213, 0.0327, 0.6282], ["O", 0.4176, 0.4899, 0.8689], ["B", 0.002, 0.8333, 0.9037], ["Si", 0.5925, 0.2036, 0.7087], ["O", 0.1643, 0.2432, 0.8799], ["Si", 0.5169, 0.6645, 0.9503], ["O", 0.5181, 0.1334, 0.9024], ["O", 0.8368, 0.674, 0.967], ["O", 0.9247, 0.0089, 0.7818], ["O", 0.777, 0.4483, 0.6699], ["B", 0.818, 0.2236, 0.7771], ["O", 0.744, 0.9516, 0.7254], ["N", 0.3206, 0.1588, 0.6314], ["O", 0.5198, 0.7273, 0.9182], ["O", 0.0567, 0.5713, 0.9021], ["O", 0.8598, 0.679, 0.6261], ["O", 0.6402, 0.3542, 0.965], ["O", 0.4051, 0.9187, 0.7401], ["O", 0.8386, 0.9792, 0.6781], ["O", 0.1317, 0.3931, 0.7148], ["B", 0.6608, 0.3302, 0.6572], ["O", 0.2981, 0.6381, 0.6298], ["O", 0.5261, 0.6578, 0.7258], ["O", 0.8871, 0.3697, 0.7758], ["N", 0.0031, 0.7697, 0.6709], ["O", 0.1926, 0.8543, 0.9666], ["O", 0.8454, 0.984, 0.8381], ["O", 0.468, 0.5779, 0.6757], ["B", 0.7112, 0.0574, 0.7302], ["O", 0.8976, 0.5992, 0.7113], ["Si", 0.3562, 0.6923, 0.9088], ["B", 0.5645, 0.5862, 0.7449], ["B", 0.1288, 0.5488, 0.8391], ["Si", 0.8083, 0.0067, 0.805], ["O", 0.3079, 0.1568, 0.9663], ["N", 0.2583, 0.5008, 0.9138], ["B", 0.5224, 0.6788, 0.6971], ["Si", 0.927, 0.0947, 0.6537], ["O", 0.0391, 0.4865, 0.8161], ["O", 0.4723, 0.6507, 0.8227], ["Si", 0.5174, 0.7216, 0.7905], ["O", 0.5756, 0.398, 0.9196], ["O", 0.6464, 0.8063, 0.9663], ["N", 0.3795, 0.9504, 0.8612], ["O", 0.0932, 0.1781, 0.6698], ["B", 0.307, 0.8624, 0.9506], ["B", 0.1151, 0.7179, 0.9128], ["N", 0.8055, 0.349, 0.9121], ["B", 0.137, 0.8514, 0.7455], ["O", 0.0378, 0.5097, 0.6295], ["N", 0.6093, 0.4969, 0.8279], ["Si", 0.4051, 0.0826, 0.652]]}, "definitions": "The barrier for holes is the channel's valence edge less the insulator's, and that for electrons is the insulator's conduction edge less the channel's. By our own rule, the glass's valence edge passes over one filled level for every 20 anions, which in oxides usually puts it 0.2 to 0.7 eV under the highest, and with nitrogen can put it further. Its conduction edge passes over up to as many empty levels that are spread over fewer than ten atoms.", "run_times": ["r²SCAN and HSE06 on the channel's crystal (8 atoms): 8 s on 16 vCPUs (Intel Xeon).", "melt, quench and vibrations of the glass with PET-MAD, 6 runs (127 atoms): 1,060 to 2,580 s each on 4 vCPUs (AMD EPYC, Intel Xeon).", "r²SCAN relaxation of the glass in the DFT code, 6 runs (127 atoms): 140 to 562 s each on 16 vCPUs (AMD EPYC, Intel Xeon).", "levels of the glass in the DFT code, once with HSE06 and twice with dielectric-dependent PBE0, 6 runs (127 atoms): 195 to 533 s each on 16 vCPUs (AMD EPYC, Intel Xeon).", "melt and quench of the insulator on the channel with PET-MAD, 10 runs (301 atoms): 1,442 to 1,920 s each on 16 vCPUs (AMD EPYC).", "r²SCAN relaxation of the stack in the DFT code, 10 runs (397 atoms): 158 to 497 s each on 16 vCPUs (AMD EPYC, Intel Xeon)."]}